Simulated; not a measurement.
{"material": "amorphous SiO₂/largely crystalline HfO₂ with an oxide layer of 50% Po and 50% Ta", "family": "dipole layers between amorphous silica and largely crystalline hafnia", "design": {"dopant": "Po", "codopant": "Ta", "share": 50}, "added_cations_1e14_per_cm2": {"Po": 3.63, "Ta": 3.63}, "method": "Learned potentials made this structure. NEP89 quenched the two films, and PET-MAD relaxed them, and then, with every mass set to 25 u, melted the middle of the stack at 5000 K, held it at 3200 K for 4.5 ps, cooled it to 1400 K in 9 ps and then to 100 K, and relaxed it. r²SCAN at 500 eV (PAW, Γ point, dipole correction) then relaxed it for up to 12 steps, towards 0.12 eV/Å. Atoms tagged 0 stayed where the potentials put them, and those tagged 2 moved as one body. The undoped stacks' and crystalline oxides' values were calculated beforehand in the DFT code, with the same PAW files. A threshold shift is the vacuum step of a blank, which is the same stack with a layer of HfO₂, less this stack's.", "check_against_measurements": "This method missed its check: for six elements, differences between mean shifts were 0.32 V off, where 0.25 was allowed and predicting no change gives 0.44. That supports a large change's direction, and not its size. The other quantities are unchecked. No measured shift was compared for Po.", "limits": "There is no silicon channel, gate metal or fixed charge, and the layer was put at the interface by hand. The potentials have no explicit long-range electrostatics. PET-MAD's energies favour large dipoles more than r²SCAN's do, so it probably exaggerates differences between layers. The slab's free faces can set its gap. The melt's height is fixed by an assumed volume for each oxide, which the added thickness mostly repeats.", "note": "This is one small glass. Its step scatters from glass to glass by 0.6 to 1.2 V, depending on the layer, so only the mean of many is a prediction. A state's shares are as the DFT code divides it among the atoms, and another division would give other shares.", "zero_of_the_shifts": "The blank only adds HfO₂ to HfO₂, which should shift nothing, yet its vacuum step lies 0.26 ± 0.05 V from that of the stack with no layer, for an unknown cause. So the zero of these shifts is unsure by about that much, and those from the blank were mostly more negative than the measured ones.", "threshold_shift_of_all_cells_V": {"mean": -0.796, "standard_error": 0.076, "cells": 125, "mean_from_the_stack_with_no_layer": -0.512}, "r2SCAN": {"vacuum_step_hafnia_less_silica_eV": 1.082, "slab_gap_eV": 2.37, "highest_filled_state_shares": {"O": 0.95, "Si": 0.0, "Hf": 0.05, "Po": 0.0, "Ta": 0.0}, "lowest_empty_state_shares": {"O": 0.42, "Si": 0.01, "Hf": 0.02, "Po": 0.36, "Ta": 0.19}, "threshold_shift_V": -2.464, "largest_force_left_eV_per_angstrom": 0.037, "dopants": {"Po": {"effective_coordination_number": 3.15, "oxygen_bond_angstrom": 2.027, "share_of_its_oxygens_on_Si": 0.0, "share_of_its_oxygens_on_Hf": 0.5}, "Ta": {"effective_coordination_number": 4.89, "oxygen_bond_angstrom": 1.934, "share_of_its_oxygens_on_Si": 0.12, "share_of_its_oxygens_on_Hf": 0.59}}, "Si_O_Si_bridges": 46, "oxygens_on_one_Si": 4, "O_O_bonds": 0}, "structure_from_the_learned_potentials": {"cell_angstrom": [10.5, 10.5, 30.0], "elements": "O O O O O O O O Si O Si O O O Si O Si O O Si O Si O O Si Si Si O O O Si O O O Si O Si O O O Si O O O O O O O O Si Si Si Si O Si O O O O Si O O Si O Si O Si O O O Si Si Hf O O Hf Hf O O O O Hf O O O O O Hf O Hf O O O O Hf O O Hf O Hf O Hf O O O O O O Hf O O O O Hf Hf Hf O Hf O O Hf O O O Hf O Hf O O O Hf Hf O O Hf O Hf O O O Hf O Hf O Po O Po O O O O Po O Ta O O O O O O O O Po Ta O Ta O O O Ta", "tags": "00101010110110110010100000011110010101010110100010100010111100111010101121212222121221211112112121121212221122221211212211212212212211211112121111111111111111111111111111", "positions_angstrom": [[5.346, 7.885, 5.681], [6.791, 5.822, 6.081], [8.698, 9.142, 9.683], [0.037, 2.566, 6.897], [5.936, 6.337, 12.023], [3.437, 4.273, 8.316], [8.067, 7.829, 14.937], [1.665, 0.792, 5.928], [0.944, 7.028, 12.002], [7.128, 0.479, 10.727], [1.586, 2.216, 6.691], [7.303, 4.921, 10.18], [1.538, 9.991, 10.149], [2.336, 8.826, 7.427], [8.257, 0.221, 9.568], [1.68, 3.458, 10.029], [7.77, 0.373, 6.529], [4.191, 5.452, 6.057], [5.124, 1.265, 12.254], [1.474, 7.513, 7.903], [5.256, 3.858, 11.561], [8.383, 5.905, 6.351], [7.542, 0.557, 8.125], [5.347, 9.317, 7.877], [9.937, 8.491, 6.141], [5.214, 8.133, 8.992], [2.143, 9.734, 6.066], [0.168, 0.894, 16.971], [4.503, 4.327, 14.349], [3.971, 8.621, 9.935], [0.339, 0.248, 10.983], [5.153, 6.782, 8.076], [8.458, 3.424, 8.216], [1.164, 2.473, 14.506], [2.932, 2.97, 9.13], [0.406, 7.128, 13.524], [5.375, 6.476, 6.479], [7.959, 7.999, 12.038], [8.534, 5.994, 7.976], [2.146, 8.116, 11.859], [9.028, 3.075, 6.718], [5.634, 9.133, 12.128], [9.895, 4.757, 9.97], [8.937, 9.77, 6.23], [10.192, 7.296, 10.999], [9.098, 7.178, 5.604], [3.725, 9.862, 5.625], [1.899, 6.135, 7.124], [9.71, 0.952, 9.99], [8.52, 4.809, 9.086], [6.417, 7.815, 11.586], [2.922, 4.879, 6.885], [5.168, 9.394, 6.248], [10.449, 7.977, 7.595], [9.165, 8.512, 11.103], [0.84, 8.941, 5.362], [6.431, 7.89, 9.979], [1.064, 1.096, 12.147], [9.973, 9.69, 11.88], [1.394, 2.5, 12.899], [6.382, 10.398, 5.815], [2.355, 1.893, 8.077], [2.414, 8.618, 10.33], [3.982, 2.218, 10.079], [6.309, 0.15, 12.1], [8.192, 1.866, 6.021], [4.338, 2.542, 11.619], [2.261, 3.598, 6.093], [1.797, 7.39, 9.454], [8.988, 4.465, 5.866], [0.657, 4.355, 10.878], [6.53, 4.847, 11.622], [3.962, 2.48, 24.213], [1.717, 7.89, 20.96], [2.673, 4.233, 24.583], [8.105, 5.787, 20.566], [1.296, 4.231, 23.113], [0.174, 9.482, 22.817], [7.954, 5.975, 22.623], [7.948, 9.476, 22.622], [4.785, 6.028, 17.084], [3.958, 9.48, 24.214], [7.505, 4.317, 12.8], [5.427, 5.98, 22.816], [5.112, 7.73, 24.634], [6.779, 4.301, 21.06], [2.7, 9.48, 22.631], [3.902, 2.266, 18.595], [1.424, 6.428, 18.703], [8.718, 1.681, 17.464], [4.514, 8.837, 20.378], [7.918, 7.728, 24.575], [5.45, 3.316, 19.263], [5.107, 9.425, 15.323], [1.295, 7.732, 23.115], [9.417, 7.311, 20.663], [2.667, 0.73, 24.585], [6.148, 4.532, 17.765], [6.994, 6.035, 18.792], [3.964, 5.98, 24.211], [0.114, 8.568, 15.873], [6.547, 4.231, 23.108], [1.289, 0.716, 20.839], [10.359, 7.732, 24.638], [5.114, 4.23, 24.636], [2.67, 7.733, 24.587], [9.189, 4.005, 20.287], [4.622, 3.311, 16.869], [9.207, 9.48, 24.206], [2.704, 5.984, 22.63], [0.176, 2.482, 22.817], [5.423, 9.482, 22.818], [6.707, 0.9, 20.974], [9.209, 2.481, 24.207], [5.893, 10.351, 19.495], [2.654, 9.724, 20.474], [5.11, 0.731, 24.638], [0.401, 2.805, 19.839], [7.917, 0.732, 24.571], [10.357, 0.731, 24.635], [0.282, 4.094, 16.077], [2.696, 7.775, 16.391], [7.92, 4.233, 24.584], [8.155, 0.127, 16.201], [6.54, 0.732, 23.106], [7.951, 2.489, 22.623], [5.443, 7.32, 19.426], [0.179, 5.983, 22.822], [10.361, 4.229, 24.637], [1.302, 4.317, 20.963], [1.294, 0.731, 23.113], [9.208, 5.979, 24.209], [4.089, 5.968, 19.801], [7.754, 3.404, 18.048], [6.543, 7.732, 23.105], [6.964, 4.912, 15.849], [2.287, 6.004, 20.491], [9.248, 1.523, 19.456], [2.16, 2.918, 18.909], [2.702, 2.478, 22.631], [7.077, 9.596, 15.046], [5.424, 2.482, 22.818], [7.465, 2.651, 20.12], [7.446, 9.044, 19.352], [3.69, 6.015, 15.428], [10.197, 8.78, 18.552], [9.192, 9.264, 20.355], [2.166, 4.762, 15.876], [5.131, 8.897, 17.925], [1.478, 5.592, 11.543], [6.842, 1.136, 18.356], [0.428, 0.159, 15.183], [9.06, 2.787, 15.57], [7.741, 3.823, 14.657], [9.433, 5.1, 14.661], [4.01, 0.717, 19.821], [2.994, 2.767, 12.536], [10.481, 6.22, 16.6], [10.396, 3.363, 17.813], [2.362, 10.237, 15.385], [6.613, 7.27, 21.013], [2.349, 9.224, 18.37], [4.407, 2.45, 15.078], [3.768, 9.494, 16.702], [7.275, 0.13, 13.38], [9.743, 7.004, 15.019], [6.449, 2.386, 14.807], [0.31, 3.505, 12.222], [3.962, 0.832, 17.097], [1.055, 7.885, 17.67]]}, "structure_after_r2SCAN": {"cell_angstrom": [10.5, 10.5, 30.0], "elements": "O O O O O O O O Si O Si O O O Si O Si O O Si O Si O O Si Si Si O O O Si O O O Si O Si O O O Si O O O O O O O O Si Si Si Si O Si O O O O Si O O Si O Si O Si O O O Si Si Hf O O Hf Hf O O O O Hf O O O O O Hf O Hf O O O O Hf O O Hf O Hf O Hf O O O O O O Hf O O O O Hf Hf Hf O Hf O O Hf O O O Hf O Hf O O O Hf Hf O O Hf O Hf O O O Hf O Hf O Po O Po O O O O Po O Ta O O O O O O O O Po Ta O Ta O O O Ta", "tags": "00101010110110110010100000011110010101010110100010100010111100111010101121212222121221211112112121121212221122221211212211212212212211211112121111111111111111111111111111", "positions_angstrom": [[5.346, 7.885, 5.681], [6.791, 5.822, 6.081], [8.724, 9.148, 9.69], [0.037, 2.566, 6.897], [5.963, 6.356, 12.014], [3.437, 4.273, 8.316], [8.252, 7.932, 14.976], [1.665, 0.792, 5.928], [0.994, 7.038, 12.016], [7.133, 0.494, 10.702], [1.586, 2.216, 6.691], [7.315, 4.938, 10.17], [1.539, 9.991, 10.131], [2.336, 8.826, 7.427], [8.271, 0.224, 9.57], [1.665, 3.46, 10.0], [7.77, 0.373, 6.529], [4.191, 5.452, 6.057], [5.164, 1.282, 12.257], [1.474, 7.513, 7.903], [5.341, 3.853, 11.561], [8.383, 5.905, 6.351], [7.542, 0.557, 8.125], [5.347, 9.317, 7.877], [9.937, 8.491, 6.141], [5.214, 8.133, 8.992], [2.143, 9.734, 6.066], [0.399, 0.964, 17.015], [4.647, 4.375, 14.35], [3.972, 8.623, 9.916], [0.361, 0.276, 10.977], [5.153, 6.782, 8.076], [8.458, 3.424, 8.216], [1.276, 2.496, 14.483], [2.932, 2.97, 9.13], [0.538, 7.155, 13.549], [5.375, 6.476, 6.479], [7.98, 8.015, 12.026], [8.534, 5.994, 7.976], [2.196, 8.12, 11.84], [9.028, 3.075, 6.718], [5.658, 9.158, 12.107], [9.902, 4.77, 9.961], [8.937, 9.77, 6.23], [10.227, 7.324, 11.033], [9.098, 7.178, 5.604], [3.725, 9.862, 5.625], [1.899, 6.135, 7.124], [9.724, 0.963, 9.972], [8.52, 4.809, 9.086], [6.438, 7.835, 11.58], [2.922, 4.879, 6.885], [5.168, 9.394, 6.248], [10.449, 7.977, 7.595], [9.199, 8.538, 11.122], [0.84, 8.941, 5.362], [6.44, 7.906, 9.967], [1.12, 1.135, 12.101], [9.998, 9.728, 11.885], [1.463, 2.529, 12.882], [6.382, 10.398, 5.815], [2.355, 1.893, 8.077], [2.421, 8.626, 10.32], [4.005, 2.248, 10.071], [6.348, 0.166, 12.101], [8.192, 1.866, 6.021], [4.392, 2.563, 11.614], [2.261, 3.598, 6.093], [1.803, 7.394, 9.445], [8.988, 4.465, 5.866], [0.668, 4.366, 10.872], [6.589, 4.87, 11.645], [4.239, 2.643, 24.203], [1.991, 8.04, 20.941], [2.95, 4.396, 24.573], [8.399, 5.94, 20.572], [1.574, 4.395, 23.103], [0.451, 9.645, 22.806], [8.231, 6.138, 22.612], [8.226, 9.64, 22.612], [4.99, 6.082, 17.059], [4.236, 9.643, 24.204], [7.617, 4.399, 12.791], [5.704, 6.144, 22.805], [5.39, 7.893, 24.624], [7.047, 4.48, 21.036], [2.977, 9.643, 22.62], [4.127, 2.388, 18.616], [1.699, 6.536, 18.7], [8.945, 1.782, 17.508], [4.78, 8.981, 20.359], [8.195, 7.892, 24.564], [5.692, 3.414, 19.285], [5.326, 9.575, 15.321], [1.573, 7.896, 23.105], [9.696, 7.476, 20.694], [2.945, 0.893, 24.575], [6.388, 4.638, 17.824], [7.263, 6.166, 18.777], [4.241, 6.143, 24.201], [0.34, 8.643, 15.878], [6.825, 4.395, 23.098], [1.535, 0.868, 20.818], [10.636, 7.896, 24.628], [5.392, 4.394, 24.626], [2.947, 7.896, 24.576], [9.475, 4.141, 20.326], [4.887, 3.384, 16.872], [9.484, 9.643, 24.196], [2.981, 6.147, 22.62], [0.454, 2.646, 22.807], [5.7, 9.645, 22.808], [6.981, 1.036, 20.955], [9.486, 2.644, 24.196], [6.152, 10.503, 19.493], [2.926, 9.859, 20.494], [5.387, 0.894, 24.628], [0.681, 2.903, 19.927], [8.194, 0.896, 24.561], [10.634, 0.894, 24.625], [0.458, 4.205, 16.155], [2.935, 7.879, 16.389], [8.197, 4.397, 24.574], [8.43, 0.254, 16.129], [6.817, 0.895, 23.096], [8.228, 2.652, 22.613], [5.735, 7.467, 19.443], [0.457, 6.146, 22.812], [10.639, 4.393, 24.627], [1.586, 4.469, 20.95], [1.571, 0.895, 23.103], [9.486, 6.142, 24.199], [4.378, 6.111, 19.795], [8.003, 3.524, 18.088], [6.82, 7.895, 23.095], [7.132, 4.951, 15.84], [2.577, 6.15, 20.502], [9.483, 1.637, 19.497], [2.388, 3.039, 18.905], [2.979, 2.641, 22.621], [7.287, 9.707, 15.063], [5.702, 2.645, 22.807], [7.746, 2.812, 20.192], [7.697, 9.187, 19.364], [3.86, 6.056, 15.454], [10.443, 8.896, 18.579], [9.419, 9.404, 20.392], [2.366, 4.8, 15.941], [5.372, 9.004, 17.902], [1.503, 5.603, 11.511], [7.076, 1.223, 18.278], [0.643, 0.24, 15.242], [9.255, 2.883, 15.612], [7.953, 3.901, 14.66], [9.597, 5.192, 14.681], [4.268, 0.859, 19.843], [3.046, 2.817, 12.502], [10.649, 6.298, 16.656], [10.621, 3.436, 17.85], [2.574, 10.369, 15.381], [6.902, 7.421, 21.007], [2.596, 9.35, 18.369], [4.656, 2.527, 15.116], [3.989, 9.599, 16.724], [7.375, 0.15, 13.325], [9.914, 7.091, 15.085], [6.66, 2.442, 14.777], [0.345, 3.519, 12.218], [4.155, 0.945, 17.118], [1.3, 8.006, 17.703]]}, "run_times": ["melt and quench of 2 cells with the learned potential PET-MAD, 64 runs (170 atoms): 2,126 to 9,686 s each on 4 vCPUs (AMD EPYC, Intel Xeon).", "r²SCAN relaxation, 126 runs (170 atoms): 477 to 2,727 s each on 16 vCPUs (AMD EPYC, Intel Xeon).", "HSE06 single point, 4 runs (170 atoms): 732 to 1,342 s each on 16 vCPUs (AMD EPYC, Intel Xeon)."]}